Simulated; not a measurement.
{"formula": "Er2GeCl2", "space_group": "P-3m1", "property": "effective masses", "method": {"name": "r²SCAN+rVV10 without spin–orbit coupling or phonons, as the bare bands' conductivity masses, averaged over each edge's carriers at 300 K", "program": "Our DFT code and BoltzTraP2 26.3.1"}, "notes": ["A carrier's mass is the harmonic mean over directions.", "The distance to the next band is the least at one k-point, among the states within 0.1 eV of the edge.", "Real 4f levels, which are left out, can lie within the gap, and then take the place of a band edge.", "Spin–orbit coupling splits a degenerate valence top, and can make the holes' density-of-states mass lighter.", "The remaining notes are on the crystal's structure and ground state.", "Er is calculated as trivalent, with its 4f electrons held in the core, so their moment and levels are left out. Its PAW file is pslibrary's, regenerated with an added f projector that was set by agreement with VASP."], "caution": "Some of these results are doubtful; see the notes after them.", "structure": {"cell": {"a": 4.009, "c": 9.096}, "sites": [["Er", "2d", "1/3", "2/3", 0.174], ["Ge", "1a", 0, 0, 0], ["Cl", "2d", "1/3", "2/3", 0.6567]], "relaxed_in": "r²SCAN+rVV10", "starting_structure": "a calculated one from the Alexandria database"}, "values": {"electron_mass_mₑ": 0.29, "electron_masses_by_direction_mₑ": {"in the ab plane": 0.21, "along c": 0.99}, "electron_density_of_states_mass_mₑ": 0.99, "effective_density_of_conduction_states_at_300_K_per_cm3": 2.5e+19, "conduction_bottom_at": "M", "distance_to_the_next_conduction_band_eV": 2.46, "hole_mass_mₑ": 0.94, "hole_masses_by_direction_mₑ": {"in the ab plane": 0.64, "along c": 18}, "hole_density_of_states_mass_mₑ": 2.3, "effective_density_of_valence_states_at_300_K_per_cm3": 8.7e+19, "valence_top_at": "Γ", "distance_to_the_next_valence_band_eV": 0.0}, "ground_state": {"method": "r²SCAN+rVV10", "program": "our DFT code", "energy_above_hull_meV_per_atom": 0, "magnetic_order_without_4f_moments": "none"}, "notes_on_the_results": {"notes": ["Two bands meet at the valence top, to within 5 meV.", "The gap of these bands, 0.16 eV, is well under HSE06's, 0.36, so a light band's mass is probably too light.", "The remaining notes are on the crystal's structure and ground state.", "In r²SCAN+rVV10, a gap as narrow as this crystal's is often half the real one, or less."], "on_the_method": {"known_error": "These bands' gap is far from HSE06's, which our tests don't cover, and a light band's mass can then be off by a factor of two or more."}}, "run_times": {"this_property": ["Our DFT code, r²SCAN+rVV10 single point with band energies, 2 runs (5 atoms, 243 k-points): 14 s (bands at 58 k-points) and 18 s (bands at 202 k-points) on 4 vCPUs (Intel Xeon).", "Our DFT code, r²SCAN+rVV10 single point with band energies, 3 runs (5 atoms, 243 k-points): from 4 s to 9 s (both of those: bands at 320 k-points) on 16 vCPUs, summing to 19 s.", "BoltzTraP2, band interpolation and Boltzmann transport (5 atoms, 3 bands, 467 irreducible k-points): 6 s on 4 vCPUs (AMD EPYC).", "Together these used 7.6 vCPU-minutes."]}}